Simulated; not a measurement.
{"formula": "NaCa4F10", "space_group": "C2/m", "property": "effective masses", "method": {"name": "r²SCAN without spin–orbit coupling or phonons, as the bare bands' conductivity masses, averaged over each edge's carriers at 300 K", "program": "The DFT code and BoltzTraP2 26.3.1"}, "notes": ["A carrier's mass is the harmonic mean over directions.", "The distance to the next band is the least at one k-point, among the states within 0.1 eV of the edge.", "A density-of-states mass is that of one band with both spins which would hold as many carriers.", "The moments are held in their order, which a real crystal may have lost at 300 K. Another order, even of nearly the same energy, can halve or double a heavy mass.", "Values are capped at 50 mₑ. A heavier mass is only rough, and the interpolation's noise can make it far too light.", "Coordinates of k are in the reciprocal axes of the conventional cell.", "The remaining notes are on the crystal's structure and ground state.", "Where the moments lie on non-metals, the gap in r²SCAN can be far narrower than a hybrid functional's.", "r²SCAN can choose the wrong magnetic order, or give one to a crystal that really has none."], "caution": "Some of these results are doubtful; see the notes after them.", "values": {"electron_mass_mₑ": "over 50", "electron_masses_by_direction_mₑ": {"along a": 43, "along b": "over 50", "normal to the ab plane": "over 50"}, "electron_density_of_states_mass_mₑ": 13, "effective_density_of_conduction_states_at_300_K_per_cm3": 1.1e+21, "conduction_bottom_at": "zone-boundary point k = (0, 0, 0.5)", "distance_to_the_next_conduction_band_of_its_spin_eV": "over 5", "distance_to_the_conduction_bottom_of_the_other_spin_eV": "over 5", "hole_mass_mₑ": 2.6, "hole_masses_by_direction_mₑ": {"at 29° from [10−1]": 1.1, "along b": 7.4, "at 15° from [101]": 9.7}, "hole_density_of_states_mass_mₑ": 2.8, "effective_density_of_valence_states_at_300_K_per_cm3": 1.2e+20, "valence_top_at": "zone-boundary point k = (1, 0, −0.5)", "distance_to_the_next_valence_band_of_its_spin_eV": 0.05, "distance_to_the_valence_top_of_the_other_spin_eV": 0.06}, "structure": {"cell": {"a": 6.575, "b": 3.911, "c": 15.519, "beta": 94.65}, "sites": [["Na", "2a", 0, 0, 0], ["Ca", "4i", 0.1844, 0, 0.6014], ["Ca", "4i", 0.4464, 0, 0.1961], ["F", "4i", 0.1021, 0, 0.146], ["F", "4i", 0.1595, 0, 0.4493], ["F", "4i", 0.2093, 0, 0.753], ["F", "4i", 0.3825, 0, 0.0399], ["F", "4i", 0.4717, 0, 0.3479]], "relaxed_in": "r²SCAN", "starting_structure": "a calculated one from the Alexandria database"}, "ground_state": {"method": "r²SCAN", "program": "dft", "energy_above_hull_meV_per_atom": 20, "magnetic_order": "ferromagnetic", "kind_of_order_is_decided_in_this_method": false}, "notes_on_the_results": {"notes": ["Electrons, whose edge lies at the zone-boundary point k = (0, 0, 0.5): 42.8 mₑ along a, 81 along b and 69000 normal to the ab plane, with a harmonic mean of 84. Their density-of-states mass, that of one band with both spins which would hold as many carriers as all their valleys do, is 12.6 mₑ. At the edge's own wavevector, the next band of its spin lies 6.84 eV higher. Among the states within 0.1 eV of the edge, that vertical distance falls to about 6.65 eV. The other spin's edge lies about 6.63 eV higher.", "The gap of these bands, 1.38 eV, is well under HSE06's, 2.81, so their edges may be other states than the real ones, or have other shapes.", "The remaining notes are on the crystal's structure and ground state.", "The crystal's relaxation began in space group R-3m with 15 atoms in the primitive cell, and didn't keep that symmetry.", "The magnetic order is undecided, since the lowest states are too close to rank with confidence.", "The gap depends on the order: in r²SCAN and on the same k-points, another state, with opposed spins and no net moment, has a gap that is 0.09 eV wider."], "on_the_method": {"known_error": "We have no test on magnets or on bands as narrow as its electrons', whose masses depend strongly on the functional, and whose real carriers often hop as small polarons."}}, "run_times": {"this_property": ["r²SCAN single point with band energies, 5 runs (15 atoms, 200 k-points, spin-polarised): from 21 s (bands at 86 k-points) to 86 s (bands at 320 k-points) on 16 vCPUs (Intel Xeon), summing to 4.9 min.", "BoltzTraP2, band interpolation and Boltzmann transport (15 atoms, 16 bands, 601 irreducible k-points): 9 s on 4 vCPUs (AMD EPYC).", "Together these used 79 vCPU-minutes."]}}